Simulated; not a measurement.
{"formula": "CaY2Ni4Al2", "space_group": "C2/m", "property": "orbital make-up of the electronic states", "method": {"name": "r²SCAN, with Löwdin's projections of the states", "program": "our DFT code", "known_error": "In our tests on 61 crystals, our DFT code and VASP agreed within 0.05 eV on a centre and 1 point on a share nine times in ten, but another choice of orbitals often changes a share by 10 to 60% of itself, and typically moves a centre by 0.1 eV, or by 0.3 for an early metal's d and 0.7 for a metal's p."}, "notes": ["Our DFT code projects the states on free atoms' orbitals, made orthogonal by Löwdin's method, and our own script averages over energy, so counts and shares are approximate.", "A shell's centre is the mean energy of the middle 80% of its filled states, over all its element's atoms, and its marks are the means around their 10% and 90% points. Its count includes its share of the bonds, so a formally empty shell has one too.", "Energies are from the Fermi level, and states are counted down to −12 eV, or −17 for Y 4d and Al 3p. A shell may have gaps between its marks, so its centre is a mean and needn't be a level. Weight in a distant band can pull a mark far out, and the centre too.", "Densities of states are of both spins, and are converged to about 5%, except beside narrow peaks and in dips. Those at the Fermi level are averaged over about 0.1 eV, so beside a steep edge they take in its tail.", "The rest of the states lies in shells that aren't named, such as most elements' outer s, or in no orbital, as between the atoms. Most metals' empty p shells aren't projected on, so their neighbours' counts and shares take in part of that weight.", "The empty d shell of Ca is projected on for the shares, and not for the counts.", "The d shells of Ca and Y are wide enough to take in part of the neighbours' states, so their weight in the filled states and at the Fermi level can be too high."], "structure": {"cell": {"a": 10.158, "b": 4.057, "c": 8.062, "beta": 98.46}, "sites": [["Ca", "2a", 0, 0, 0], ["Y", "4i", 0.3774, 0, 0.62], ["Ni", "4i", 0.0894, 0, 0.6284], ["Ni", "4i", 0.2589, 0, 0.9119], ["Al", "4i", 0.3203, 0, 0.2172]], "relaxed_in": "r²SCAN", "starting_structure": "a calculated one from the Open Quantum Materials Database"}, "values": {"filled_shells": {"Y 4d": {"electrons_per_atom": 2.1, "centre_eV": -2.11, "lower_mark_eV": -4.6, "upper_mark_eV": -0.3}, "Ni 3d": {"electrons_per_atom": 8.9, "centre_eV": -1.89, "lower_mark_eV": -2.9, "upper_mark_eV": -0.9}, "Al 3p": {"electrons_per_atom": 2.6, "centre_eV": -2.68, "lower_mark_eV": -4.8, "upper_mark_eV": -0.5}}, "states_at_the_fermi_level_per_eV_per_atom": 0.6, "mean_states_per_eV_per_atom_in_ranges_from_the_fermi_level": {"−1.5 to 0 eV": 1.01, "−0.3 to 0 eV": 0.62, "0 to 0.3 eV": 0.54, "0 to 1.5 eV": 0.67}, "shares_at_the_fermi_level_percent": {"Ni 3d": 34, "Y 4d": 27, "Al 3p": 19, "Ca 3d": 5, "the rest": 15}, "states_at_the_fermi_level_per_eV_per_atom_of_its_element": {"Ca 3d": 0.25, "Y 4d": 0.73, "Ni 3d": 0.46, "Al 3p": 0.51}}, "ground_state": {"method": "r²SCAN", "program": "our DFT code", "energy_above_hull_meV_per_atom": 27, "magnetic_order": "none"}, "notes_on_the_results": {"notes": ["Within 1.5 eV of the Fermi level the density of states, per eV and atom and averaged over about 0.1 eV, is highest (2.14) at −1.10 eV. Within 1.5 eV of the Fermi level it is lowest (0.52) at +0.20 eV."]}, "run_times": {"this_property": ["Our DFT code, r²SCAN single point with density of states, 2 runs (9 atoms, 500 k-points, 2,916-point k-mesh for the density of states): 44 to 56 s each on 16 vCPUs (AMD EPYC).", "Of these, the runs added for the analysis of the shells (methods run: r²SCAN) used 15 vCPU-minutes.", "Of these, the runs added for the analysis of the Fermi level (methods run: r²SCAN) used 12 vCPU-minutes.", "A calculation may also rest on runs that weren't added for it."]}}